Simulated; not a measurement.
{"formula": "EuRuO4", "space_group": "Pbcn", "property": "magnetic ordering temperature, exchange couplings and magnons", "method": {"name": "r²SCAN+U (U = 5.4 eV on Eu) linear response, with a classical Monte Carlo", "program": "The DFT code and UppASD 6.0.2", "known_error": "Our tests had too few crystals with such spins to give its error."}, "notes": ["The spins are turned slightly, with all the electrons free to relax, and the energy is mapped on E = −Σ J e·e over pairs of unit vectors, so a positive J favours parallel spins.", "The response is on a k-mesh of 64 points, with 252 empty bands and a smearing of 0.05 eV.", "Moments on 4d and 5d elements, here Ru, often shrink when they're turned far, which this model leaves out. Of the insulators on which we first tested this response against measurement, only one had such spins.", "The Curie–Weiss temperature is much rougher than an ordering temperature, and can have the wrong sign where couplings compete.", "With a U the couplings and magnons may still be too strong. Classical spins order too low, which can hide that in the temperature.", "An element's sites are numbered as they come in the structure.", "The remaining notes are on the crystal's structure and ground state.", "r²SCAN puts Eu's filled 4f levels too high, which narrows the gap of a compound of divalent Eu or closes it, and its volume can be 5% too small. It also binds trivalent Eu too weakly, by about 0.6 eV for each Eu atom beyond its usual error, in our test against measurement.", "Beside the open 4f shell of trivalent Ce, Eu or Yb, the gap in r²SCAN usually opens at the 4f levels, and was 4 to 8 times too narrow in our tests on five oxides.", "r²SCAN can choose the wrong magnetic order, or give one to a crystal that really has none."], "caution": "The crystal's structure or ground state is in some doubt; see the notes after the results.", "structure": {"cell": {"a": 5.184, "b": 12.388, "c": 5.055}, "sites": [["Eu", "4c", 0, 0.1645, 0.25], ["Ru", "4c", 0, 0.4293, 0.25], ["O", "8d", 0.2046, 0.4548, 0.564], ["O", "8d", 0.218, 0.3216, 0.1132]], "relaxed_in": "r²SCAN", "starting_structure": "a guess, made by putting other elements into another crystal's structure, and relaxing or resizing it with learned potentials"}, "values": {"neel_temperature_K": null}, "ground_state": {"method": "r²SCAN", "program": "dft", "energy_above_hull_meV_per_atom": 0, "magnetic_order": "antiferromagnetic"}, "notes_on_the_results": {"notes": ["None of the figures below is given as a value, since its Eu has the moment of the trivalent ion, whose real orbital moment cancels its spin, so that the real crystal may lack the model's spins on Eu.", "In this calculation it is an insulator. Its spins are Eu 6.02 and Ru 2.75 μB, with what they induce around them. The moment on O2 (0.20 μB) counts as induced, and not as a spin.", "The chief couplings in meV, each with the first atom's number of such neighbours and how their spins lie: Ru–Ru −37.9 (2 at 3.08 Å, opposed), −1.7 (2 at 5.18 Å, parallel), −2.3 (4 at 5.73 Å, opposed); Eu–Ru −2.8 (1 at 3.28 Å, opposed), +3.5 (4 at 3.80 Å, parallel), +1.5 (2 at 3.90 Å, opposed); Eu–Eu −0.05 (4 at 4.19 Å, opposed).", "All of one atom's couplings add up to: Eu +14.4, Ru +94.5 meV. In such a sum each counts as positive where it favours this order. The model fades them out between 7 and 14 Å, and each sum is of the faded ones, though the chief couplings are given whole. In the model, parallel spins lie 44 meV per spin above this order, with the structure held.", "In the model this order is stable against every small turn, so no spiral, canting or other order lies lower.", "In a classical Monte Carlo (UppASD) it orders at 135 K, against 320 K in mean field. Near its ordering temperature its more weakly coupled spins have lost most of their order, which loosens the ties among the rest. So that temperature is from a second Monte Carlo, on a larger sample that is shaped for the stiffness left there. It is only an estimate, and may be the temperature at which the order spreads across one of that sample's layers. The Curie–Weiss temperature is −23 K for these classical spins.", "Magnons, by UppASD's linear spin-wave theory without anisotropy: their band is 69 meV wide, and long waves travel at 3.3 km/s in the fastest direction and 1.5 in the slowest.", "With the same couplings, quantum spins that all had one S would have mean-field and Curie–Weiss temperatures (S + 1)/S times as large as these classical ones. But the model's moments differ in size, and if the real spins do too, no such factor holds.", "The remaining notes are on the crystal's structure and ground state.", "Its Eu has a moment of about 6 μB, which marks it as trivalent, or nearly so. The real trivalent ion has no moment in its ground state, since its orbital moment, which is left out here, cancels its spin. r²SCAN also puts its one empty majority-spin 4f level at or just above the Fermi level, which closes any real gap or makes it far too narrow.", "The ground state leaves out spin–orbit coupling, which is strong on Ru, and can change or remove the moments, and with them the order and any gap."]}, "run_times": {"this_property": ["r²SCAN+U single point (24 atoms, 60 k-points, spin-polarised, light settings): 27 s on 16 vCPUs (Intel Xeon).", "r²SCAN+U single point with exchange couplings (24 atoms, 64 k-points, spin-polarised): 20 min on 16 vCPUs (Intel Xeon).", "UppASD, classical Heisenberg Monte Carlo temperature scan with the model's ground state and spin waves (8 spins and 1,112 couplings per cell, supercells of some thousands of spins): 22 s on 16 vCPUs (AMD EPYC).", "UppASD, classical Heisenberg Monte Carlo temperature scan on a larger sample (a supercell of some tens of thousands of spins): 4.8 min on 16 vCPUs (AMD EPYC).", "Together these used 6.7 vCPU-hours."]}}